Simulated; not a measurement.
{"material": "amorphous SiO₂/largely crystalline HfO₂ with an oxide layer of 75% Tm and 25% C", "family": "dipole layers between amorphous silica and largely crystalline hafnia", "design": {"dopant": "Tm", "codopant": "C", "share": 25}, "added_cations_1e14_per_cm2": {"C": 1.81, "Tm": 5.44}, "method": "Learned potentials made this structure. NEP89 quenched the two films, and PET-MAD relaxed them, and then, with every mass set to 25 u, melted the middle of the stack at 5000 K, held it at 3200 K for 4.5 ps, cooled it to 1400 K in 9 ps and then to 100 K, and relaxed it. r²SCAN in our DFT code at 500 eV (PAW, Γ point, dipole correction) then relaxed it for up to 12 steps, towards 0.12 eV/Å. Atoms tagged 0 stayed where the potentials put them, and those tagged 2 moved as one body. The undoped stacks' and crystalline oxides' values were calculated beforehand in our DFT code, with the same PAW files. A threshold shift is the vacuum step of a blank, which is the same stack with a layer of HfO₂, less this stack's. The learned potential is poor for open 4f shells, so it melted Lu in place of Tm, and only the DFT relaxation tells the two apart. There Tm is trivalent, with its 4f electrons held in the core, so their levels are left out of the gap. In trials with C alone, no chain of bonds joined the silica to the hafnia in 12 of 16 cells. The shift of such a cell is that of two separate faces with the oxide between them, and not of a bonded gate stack. About half of the carbon was free CO₂.", "check_against_measurements": "This method missed its check: for six elements, differences between mean shifts were 0.32 V off, where 0.25 was allowed and predicting no change gives 0.44. That supports a large change's direction, and not its size. The other quantities are unchecked. No measured shift was compared for C. No measured shift was compared for Tm.", "limits": "There is no silicon channel, gate metal or fixed charge, and the layer was put at the interface by hand. The potentials have no explicit long-range electrostatics. PET-MAD's energies favour large dipoles more than r²SCAN's do, so it probably exaggerates differences between layers. The slab's free faces can set its gap. The melt's height is fixed by an assumed volume for each oxide, which the added thickness mostly repeats.", "note": "This is one small glass. Its step scatters from glass to glass by 0.6 to 1.2 V, depending on the layer, so only the mean of many is a prediction. A state's shares are as our DFT code divides it among the atoms, and another division would give other shares.", "caution": "Some of these results are doubtful; see the notes after them.", "zero_of_the_shifts": "The blank only adds HfO₂ to HfO₂, which should shift nothing, yet its vacuum step lies 0.26 ± 0.05 V from that of the stack with no layer, for an unknown cause. So the zero of these shifts is unsure by about that much, and those from the blank were mostly more negative than the measured ones.", "threshold_shift_of_all_cells_V": {"mean": -0.318, "standard_error": 0.092, "cells": 124, "mean_from_the_stack_with_no_layer": -0.047}, "r2SCAN": {"vacuum_step_hafnia_less_silica_eV": 0.709, "slab_gap_eV": 3.434, "highest_filled_state_shares": {"O": 0.95, "Si": 0.0, "Hf": 0.05, "C": 0.0, "Tm": 0.0}, "lowest_empty_state_shares": {"O": 0.68, "Si": 0.25, "Hf": 0.02, "C": 0.0, "Tm": 0.04}, "threshold_shift_V": -1.505, "largest_force_left_eV_per_angstrom": 0.057, "dopants": {"C": {"effective_coordination_number": 2.94, "oxygen_bond_angstrom": 1.28, "share_of_its_oxygens_on_Si": 0.0, "share_of_its_oxygens_on_Hf": 0.67}, "Tm": {"effective_coordination_number": 4.45, "oxygen_bond_angstrom": 2.177, "share_of_its_oxygens_on_Si": 0.45, "share_of_its_oxygens_on_Hf": 0.55}}, "Si_O_Si_bridges": 42, "oxygens_on_one_Si": 12, "O_O_bonds": 0}, "structure_from_the_learned_potentials": {"cell_angstrom": [10.5, 10.5, 29.0], "elements": "O Si O O Si O O O Si O O O Si Si O O Si O O Si Si Si O O O O O O O Si Si O O Si O Si Si O Si O O O O O O O Si O O Si O Si O Si O Si O O O Si O O O Si O O Si Si O O O O O O Hf O O Hf O Hf O Hf O O Hf O O O O O O Hf O O Hf Hf O O Hf O Hf O O O O O O Hf Hf Hf O Hf O Hf Hf O Hf O O O O Hf O O O Hf Hf O O Hf O O O Hf O O Hf O O O Hf O O O C O Tm O O Tm Tm O O Tm O O Tm O O O O Tm O O C", "tags": "111010011110011110000000011011011100110100001000111110100110100100001011222122221211212122112121111122112111112221121122112212211222121112221221111111111111111111111", "positions_angstrom": [[1.038, 9.53, 11.748], [10.416, 0.032, 11.109], [5.986, 6.178, 8.986], [5.727, 4.44, 7.192], [4.196, 7.432, 11.746], [9.86, 3.636, 5.793], [4.069, 10.345, 7.531], [7.895, 7.645, 10.33], [8.625, 5.676, 16.815], [6.846, 3.826, 9.553], [8.183, 5.769, 12.295], [3.89, 1.062, 5.189], [5.192, 7.603, 5.977], [7.222, 2.221, 9.511], [0.877, 5.166, 10.177], [3.182, 5.797, 9.0], [1.613, 6.192, 9.154], [2.062, 2.992, 5.541], [9.553, 6.292, 5.951], [6.739, 4.906, 8.35], [4.602, 10.347, 5.986], [10.162, 10.208, 6.418], [0.714, 2.523, 7.729], [4.682, 3.587, 5.104], [3.867, 2.398, 7.447], [7.895, 8.332, 12.869], [2.934, 1.333, 12.623], [0.279, 1.008, 5.621], [8.74, 2.069, 8.845], [8.54, 8.675, 9.241], [3.622, 2.554, 5.828], [1.328, 7.658, 9.839], [4.795, 2.991, 11.746], [8.461, 7.288, 11.799], [6.201, 0.14, 6.153], [4.479, 6.776, 8.82], [1.158, 7.928, 11.419], [0.569, 1.13, 10.1], [4.22, 1.172, 8.473], [3.577, 1.196, 9.946], [7.399, 4.626, 5.216], [4.439, 8.884, 5.279], [8.222, 4.952, 7.664], [5.248, 6.187, 5.182], [5.923, 1.446, 8.877], [1.017, 6.368, 7.658], [5.783, 4.693, 5.6], [9.318, 7.638, 8.286], [5.008, 6.106, 12.146], [0.954, 3.96, 11.285], [4.708, 8.686, 12.675], [3.484, 2.165, 11.317], [9.683, 0.889, 12.269], [8.778, 4.847, 6.117], [5.924, 7.741, 19.44], [7.301, 9.563, 6.656], [8.658, 9.953, 5.877], [2.266, 3.158, 10.882], [2.532, 7.4, 12.104], [10.303, 7.266, 7.042], [7.571, 1.981, 11.105], [10.142, 0.188, 7.973], [4.367, 7.405, 7.347], [8.92, 2.312, 11.983], [7.586, 9.566, 8.259], [0.325, 8.695, 6.388], [10.347, 1.604, 8.74], [0.586, 2.57, 6.113], [9.966, 3.274, 11.16], [6.732, 8.081, 6.254], [9.379, 9.627, 10.265], [4.341, 7.764, 10.131], [8.649, 9.422, 21.881], [5.15, 6.699, 22.08], [1.651, 8.173, 23.466], [8.738, 4.258, 17.596], [3.392, 1.777, 23.89], [10.397, 0.336, 22.36], [5.143, 4.169, 21.884], [10.397, 5.585, 22.367], [3.466, 1.27, 15.304], [5.152, 8.172, 23.471], [3.458, 0.275, 20.279], [10.307, 5.389, 20.254], [6.898, 0.335, 22.367], [0.317, 3.191, 19.062], [6.896, 1.774, 23.895], [4.618, 6.706, 17.538], [10.4, 9.468, 23.833], [1.648, 6.698, 22.078], [3.186, 8.49, 19.219], [6.455, 8.036, 17.394], [1.647, 1.449, 22.074], [7.007, 5.168, 20.073], [8.644, 2.921, 23.471], [1.61, 4.683, 19.614], [8.281, 2.224, 19.419], [1.893, 0.716, 18.088], [4.976, 9.549, 19.786], [8.431, 3.075, 13.306], [1.644, 2.92, 23.467], [6.903, 9.468, 23.843], [3.448, 4.516, 15.343], [5.326, 10.076, 14.73], [3.4, 7.029, 23.89], [3.45, 5.578, 20.243], [6.677, 0.108, 20.209], [0.485, 1.899, 17.573], [9.561, 8.942, 17.008], [1.728, 9.908, 19.569], [10.396, 1.774, 23.891], [3.398, 5.585, 22.365], [8.649, 6.699, 22.079], [6.37, 8.495, 14.151], [8.774, 4.08, 19.701], [8.647, 1.452, 22.078], [5.089, 5.293, 15.959], [1.72, 5.749, 18.035], [3.402, 9.471, 23.842], [10.401, 7.026, 23.894], [3.071, 3.254, 18.859], [8.532, 0.291, 19.461], [5.155, 9.419, 21.885], [5.148, 1.448, 22.081], [6.804, 1.666, 16.07], [8.651, 8.172, 23.468], [6.897, 5.584, 22.368], [10.394, 0.151, 20.207], [7.582, 8.712, 15.808], [3.397, 0.335, 22.364], [6.888, 4.217, 23.845], [1.654, 9.42, 21.88], [5.446, 7.098, 15.126], [5.144, 2.923, 23.47], [8.041, 9.025, 18.363], [9.515, 0.51, 17.535], [5.136, 0.819, 16.375], [8.638, 4.171, 21.887], [6.902, 7.025, 23.896], [1.644, 4.17, 21.884], [5.222, 5.846, 19.422], [10.39, 4.217, 23.841], [3.393, 4.22, 23.842], [2.285, 8.602, 15.187], [1.055, 8.214, 14.948], [0.77, 8.76, 18.065], [6.196, 4.416, 12.454], [0.699, 2.652, 15.77], [6.268, 4.27, 14.653], [2.357, 2.952, 14.525], [10.018, 5.6, 13.584], [0.839, 7.03, 14.557], [4.932, 4.203, 18.006], [7.974, 3.172, 15.376], [4.641, 2.009, 17.972], [9.51, 6.944, 17.152], [3.404, 10.136, 13.829], [8.899, 5.204, 15.277], [0.094, 9.041, 15.159], [7.035, 6.05, 17.069], [10.203, 7.266, 11.939], [2.509, 7.504, 17.494], [1.06, 4.322, 12.882], [5.268, 9.705, 17.65], [4.178, 3.133, 18.3]]}, "structure_after_r2SCAN": {"cell_angstrom": [10.5, 10.5, 29.0], "elements": "O Si O O Si O O O Si O O O Si Si O O Si O O Si Si Si O O O O O O O Si Si O O Si O Si Si O Si O O O O O O O Si O O Si O Si O Si O Si O O O Si O O O Si O O Si Si O O O O O O Hf O O Hf O Hf O Hf O O Hf O O O O O O Hf O O Hf Hf O O Hf O Hf O O O O O O Hf Hf Hf O Hf O Hf Hf O Hf O O O O Hf O O O Hf Hf O O Hf O O O Hf O O Hf O O O Hf O O O C O Tm O O Tm Tm O O Tm O O Tm O O O O Tm O O C", "tags": "111010011110011110000000011011011100110100001000111110100110100100001011222122221211212122112121111122112111112221121122112212211222121112221221111111111111111111111", "positions_angstrom": [[0.994, 9.509, 11.786], [10.402, 0.04, 11.117], [5.974, 6.164, 8.992], [5.727, 4.44, 7.192], [4.023, 7.438, 11.653], [9.86, 3.636, 5.793], [4.069, 10.345, 7.531], [7.793, 7.68, 10.24], [8.237, 5.816, 16.545], [6.841, 3.813, 9.536], [8.028, 5.769, 12.118], [3.89, 1.062, 5.189], [5.192, 7.603, 5.977], [7.213, 2.208, 9.503], [0.786, 5.266, 10.134], [3.162, 5.812, 9.007], [1.604, 6.255, 9.149], [2.062, 2.992, 5.541], [9.553, 6.292, 5.951], [6.739, 4.906, 8.35], [4.602, 10.347, 5.986], [10.162, 10.208, 6.418], [0.714, 2.523, 7.729], [4.682, 3.587, 5.104], [3.867, 2.398, 7.447], [7.687, 8.336, 12.748], [2.648, 1.487, 12.455], [0.279, 1.008, 5.621], [8.723, 2.043, 8.821], [8.539, 8.687, 9.229], [3.622, 2.554, 5.828], [1.268, 7.736, 9.783], [4.679, 3.012, 11.611], [8.316, 7.306, 11.716], [6.201, 0.14, 6.153], [4.479, 6.776, 8.82], [1.029, 7.901, 11.374], [0.576, 1.098, 10.085], [4.22, 1.172, 8.473], [3.516, 1.174, 9.904], [7.399, 4.626, 5.216], [4.439, 8.884, 5.279], [8.222, 4.952, 7.664], [5.248, 6.187, 5.182], [5.906, 1.441, 8.88], [1.017, 6.368, 7.658], [5.783, 4.693, 5.6], [9.318, 7.638, 8.286], [4.877, 6.148, 12.057], [0.908, 3.987, 11.133], [4.435, 8.764, 12.487], [3.348, 2.235, 11.188], [9.683, 0.947, 12.25], [8.778, 4.847, 6.117], [5.487, 7.873, 19.135], [7.301, 9.563, 6.656], [8.658, 9.953, 5.877], [2.209, 3.248, 10.595], [2.379, 7.27, 12.007], [10.303, 7.266, 7.042], [7.554, 1.974, 11.097], [10.142, 0.188, 7.973], [4.367, 7.405, 7.347], [8.92, 2.366, 11.92], [7.586, 9.566, 8.259], [0.325, 8.695, 6.388], [10.347, 1.604, 8.74], [0.586, 2.57, 6.113], [9.929, 3.274, 10.989], [6.732, 8.081, 6.254], [9.367, 9.625, 10.277], [4.272, 7.807, 10.061], [8.168, 9.558, 21.506], [4.669, 6.835, 21.705], [1.17, 8.31, 23.091], [8.341, 4.364, 17.276], [2.911, 1.914, 23.515], [9.915, 0.473, 21.985], [4.662, 4.306, 21.508], [9.916, 5.722, 21.992], [3.067, 1.277, 15.083], [4.671, 8.309, 23.095], [2.984, 0.402, 19.904], [9.832, 5.53, 19.874], [6.417, 0.471, 21.992], [-0.134, 3.281, 18.816], [6.414, 1.911, 23.52], [4.224, 6.801, 17.224], [9.919, 9.605, 23.458], [1.167, 6.835, 21.703], [2.758, 8.587, 18.886], [6.069, 8.142, 17.146], [1.165, 1.586, 21.699], [6.555, 5.292, 19.722], [8.163, 3.058, 23.096], [1.138, 4.809, 19.266], [7.831, 2.33, 18.995], [1.452, 0.817, 17.744], [4.507, 9.681, 19.445], [8.512, 3.228, 13.206], [1.163, 3.057, 23.092], [6.422, 9.605, 23.468], [3.201, 4.52, 15.09], [5.004, 10.19, 14.458], [2.918, 7.165, 23.515], [2.949, 5.721, 19.877], [6.2, 0.257, 19.844], [0.027, 1.988, 17.344], [9.15, 9.057, 16.689], [1.277, 9.989, 19.227], [9.915, 1.91, 23.516], [2.916, 5.722, 21.99], [8.168, 6.836, 21.704], [6.077, 8.601, 13.925], [8.31, 4.181, 19.395], [8.166, 1.588, 21.703], [4.817, 5.369, 15.699], [1.248, 5.81, 17.639], [2.921, 9.608, 23.466], [9.92, 7.163, 23.519], [2.626, 3.382, 18.478], [8.065, 0.394, 19.141], [4.674, 9.556, 21.51], [4.667, 1.584, 21.706], [6.466, 1.773, 15.742], [8.17, 8.309, 23.093], [6.416, 5.721, 21.993], [9.951, 0.296, 19.826], [7.246, 8.837, 15.561], [2.916, 0.472, 21.989], [6.406, 4.354, 23.469], [1.173, 9.556, 21.505], [5.141, 7.2, 14.861], [4.663, 3.059, 23.094], [7.655, 9.122, 18.087], [9.058, 0.618, 17.169], [4.8, 0.926, 16.087], [8.157, 4.308, 21.511], [6.42, 7.161, 23.52], [1.163, 4.306, 21.509], [4.755, 5.98, 19.139], [9.908, 4.353, 23.466], [2.912, 4.356, 23.466], [1.908, 8.674, 14.888], [0.688, 8.22, 14.688], [0.387, 8.866, 17.692], [6.073, 4.456, 12.352], [0.164, 2.795, 15.52], [6.082, 4.316, 14.489], [1.994, 2.993, 14.383], [9.797, 5.455, 13.422], [0.535, 6.987, 14.43], [4.536, 4.326, 17.73], [7.862, 3.195, 15.314], [4.233, 2.143, 17.633], [9.104, 7.069, 16.93], [3.052, 10.195, 13.602], [8.529, 5.36, 15.019], [-0.302, 9.019, 14.816], [6.652, 6.167, 16.805], [10.056, 7.274, 11.849], [2.101, 7.566, 17.151], [1.0, 4.276, 12.73], [4.888, 9.817, 17.321], [3.756, 3.264, 17.968]]}, "notes_on_the_results": {"known_limit": "Where our DFT code holds a lanthanide's 4f shell in the core, it uses pslibrary's PAW files with an added f projector. That projector was set by agreement with VASP, so a repeat in VASP isn't wholly independent. "}, "run_times": ["melt and quench of 2 cells with the learned potential PET-MAD, 64 runs (165 atoms): 2,733 to 6,020 s each on 4 vCPUs (AMD EPYC).", "r²SCAN relaxation in our DFT code, 126 runs (165 atoms): 150 to 1,183 s each on 16 vCPUs (AMD EPYC, Intel Xeon).", "HSE06 single point in our DFT code, 4 runs (165 atoms): 540 to 1,807 s each on 16 vCPUs (AMD EPYC, Intel Xeon)."]}